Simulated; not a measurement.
{"material": "amorphous Zn₆₀In₂₄W₁₆ oxide", "nominal_atomic_percent": {"In": 9.84, "O": 59.02, "W": 6.56, "Zn": 24.59}, "how_its_cells_were_made": "The learned potential PET-MAD-S 1.6 cooled 6 melts of about 102 atoms (starting temperature 2700 to 3300 K) at 59 to 72 K/ps, with its pressure corrected to DFT's, to 45% of their starting temperature, and then to 300 K in a few ps. VASP, in r²SCAN+rVV10 without spin, then relaxed each glass's atoms and volume at 0 K. Springs kept the hot anions from pairing. So fast a quench leaves more disorder than a real glass has, and the composition may really crystallise or unmix.", "cell": "Number 2 of 6. One cell's values scatter about the glass's.", "atoms_in_the_cell": {"In": 10, "O": 58, "W": 6, "Zn": 25}, "structure": {"method": "A learned potential's quench, last relaxed in r²SCAN+rVV10 by our DFT code.", "cubic_cell_side_angstrom": 10.744, "positions_angstrom": {"In": [[4.68, 0.24, 1.17], [7.23, 1.29, 6.75], [4.13, 2.16, 7.57], [1.37, 2.24, 5.81], [6.21, 4.67, 7.48], [2.67, 2.77, 2.4], [5.02, 7.78, 3.58], [3.2, 5.17, 8.46], [1.88, 7.76, 3.77], [5.12, 2.01, 4.46]], "O": [[4.57, 5.71, 6.77], [5.93, 8.47, 5.31], [6.76, 6.77, 7.96], [8.07, 1.58, 8.75], [3.4, 9.18, 4.2], [6.94, 0.14, 1.7], [1.35, 1.51, 3.64], [1.2, 4.22, 1.93], [9.55, 4.51, 10.64], [5.54, 0.57, 7.91], [1.72, 5.04, 9.97], [8.93, 0.05, 6.78], [3.45, 6.35, 4.09], [3.33, 9.97, 10.57], [9.76, 8.48, 7.68], [6.15, 6.03, 3.21], [0.38, 8.94, 2.72], [8.15, 4.11, 7.88], [2.6, 1.89, 0.48], [9.21, 9.05, 4.87], [6.99, 4.69, 10.69], [7.02, 7.28, 0.46], [6.29, 9.51, 10.16], [9.0, 3.71, 2.9], [0.88, 8.4, 5.75], [2.48, 7.37, 1.65], [4.78, 3.83, 8.87], [0.35, 2.13, 9.96], [5.21, 8.85, 1.75], [0.66, 0.23, 5.98], [2.76, 0.96, 8.67], [4.0, 1.1, 2.86], [0.93, 10.59, 0.84], [3.98, 8.9, 7.45], [6.31, 0.35, 5.06], [5.79, 2.91, 6.34], [8.42, 2.66, 5.58], [1.9, 6.48, 7.49], [6.51, 2.62, 2.96], [0.2, 6.47, 4.06], [10.11, 5.65, 7.37], [9.16, 0.85, 3.14], [4.07, 7.02, 9.63], [8.4, 2.17, 0.69], [2.68, 3.58, 6.84], [8.91, 9.36, 0.36], [3.95, 4.31, 1.31], [10.52, 2.74, 7.28], [9.19, 6.88, 9.79], [8.57, 5.29, 5.31], [7.76, 8.55, 2.79], [0.36, 10.56, 8.96], [8.96, 6.22, 2.0], [5.45, 1.67, 10.68], [0.21, 3.96, 5.17], [3.76, 3.59, 4.06], [1.05, 7.96, 9.8], [3.52, 1.06, 5.71]], "W": [[8.35, 5.88, 0.33], [9.38, 3.96, 6.35], [10.28, 9.58, 6.25], [7.3, 9.21, 1.12], [1.6, 0.82, 10.13], [8.18, 2.16, 2.43]], "Zn": [[3.38, 4.92, 5.46], [5.18, 3.54, 0.05], [5.94, 7.53, 9.55], [2.47, 5.57, 0.97], [1.13, 8.62, 0.89], [9.91, 1.18, 8.27], [4.56, 10.01, 5.87], [7.82, 5.33, 3.58], [5.24, 7.51, 6.82], [7.37, 9.6, 4.54], [0.01, 4.67, 3.35], [4.67, 4.94, 2.96], [9.63, 7.81, 3.29], [8.64, 6.85, 7.76], [0.57, 6.42, 6.03], [3.85, 8.12, 0.49], [10.1, 8.98, 9.57], [0.56, 3.77, 0.15], [2.53, 8.07, 8.45], [0.19, 0.15, 2.69], [6.67, 0.66, 9.63], [8.33, 3.22, 9.71], [0.44, 6.2, 8.99], [4.26, 10.19, 8.87], [2.68, 0.16, 4.07]]}}, "density": {"method": "The volume that VASP's r²SCAN+rVV10 gave after the learned potential's quench.", "known_error": "It was 4% from the measured density (root mean square) in 45 oxide glasses and dense films.", "g_per_cm3": 6.44}, "thermal_conductivity": {"method": "Calculated by the harmonic theory of Allen and Feldman, in r²SCAN+rVV10 without spin, by our plane-wave PAW DFT code. That relaxed the cell's atoms again at its volume, to 0.003 eV/Å, and found its force constants by perturbation theory, at 500 eV and Γ. They were interpolated to 4×4×4 wavevectors, with the long-ranged forces of the Born charges. A mode's diffusivity sums its couplings to the others by the heat flux, and we gave that sum's delta function a Gaussian's standard deviation of 0.96 meV, which is four spacings of the lower half of the modes. The modes have Bose–Einstein statistics, and the structure is frozen at every temperature. Anharmonicity, the long free paths of sound waves, any electrons' heat and a film's interfaces are left out.", "known_error": "It usually reads low, and it failed its check on films. For about 55 bulk oxide glasses at room temperature, it gave a median 0.8 of the measured value, and 0.65 to 1.1 for eight in ten. About a quarter of those were measured as diffusivities, which we multiplied by our own heat capacities. For 19 oxide and nitride films the median was 0.8 too, but that range was 0.5 to 1.6, and it predicted the changes between one laboratory's films no better than assuming none. In–Zn and In–Ga–Zn oxides read 0.45 to 0.75, and no oxide of Hf or Zr could be checked. Other temperatures are nearly unchecked, and the cold values can be much lower still, as Si₃N₄'s was at 100 K.", "at_300_k_w_per_m_k": 0.747, "along_x_y_and_z_at_300_k_w_per_m_k": [0.71, 0.805, 0.724], "by_temperature_w_per_m_k": {"100 K": 0.431, "150 K": 0.559, "200 K": 0.646, "250 K": 0.705, "300 K": 0.747, "400 K": 0.798, "500 K": 0.826, "600 K": 0.842}}, "dielectric_response": {"method": "Perturbation theory in r²SCAN+rVV10 by our DFT code, on a shifted 2×2×2 mesh, with the ions' part from the harmonic modes at Γ. One soft mode can dominate that part in a cell.", "known_error": "These weren't themselves checked against measurements. In 356 oxide cells both constants were a median 2% above those of a method in VASP, whose static constant erred by about 25% against measured oxides. That one was 1.6 to 1.8 times too high for five of nine films with much La or Zr, and only 0.4 to 0.6 of the four highest measured constants, those of Nb₂O₅, SrTa₂O₆, LaLuO₃ and a bismuth borate.", "electronic_dielectric_constant": 4.34, "static_dielectric_constant": 17.3, "mean_born_charges_e": {"In": 3.36, "O": -2.17, "W": 6.13, "Zn": 2.22}}, "run_times": ["r²SCAN+rVV10 relaxation, perturbation theory with a field and Allen–Feldman sums in our DFT code (99 atoms): 573 s on 16 vCPUs (AMD EPYC)."]}